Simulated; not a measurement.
{"formula": "Zr2Fe5B4", "space_group": "Fmmm", "property": "relaxed structure and formation energy", "method": {"name": "r²SCAN", "program": "dft", "known_error": "On magnetic metals in our tests, it missed measured formation enthalpies by 0.08 eV per atom and volumes by 2% on average. Its competing phases and elements may have used any of our builds. Put on one zero, their energies agreed within 0.13 meV per atom in nine of ten, but about one magnetic run in fifty ended in another state."}, "notes": ["A learned potential took the relaxation's first steps, and DFT finished it. No distortion of lower symmetry was looked for, except any that an order of spins or orbitals brings, so the crystal may be unstable against one.", "The hull is built from a list of measured and predicted phases of these elements, in the same method. Most of those were relaxed by a learned potential and then loosely by DFT, which in a few left the potential's cell as it was.", "In our tests the cohesive energies of 22 transition metals missed by 0.4 eV per atom on average, and a compound carries its elements' errors in proportion.", "The states at the Fermi level are averaged over about 0.1 eV.", "A label such as Fe1 counts that element's sites, in the structure's order.", "The formation energy is relative to ω-Zr (lower in r²SCAN than its usual form), ferromagnetic bcc Fe and α-rhombohedral B.", "Our list of phases has no other structure of this formula, so none was compared.", "r²SCAN puts the magnetic metals Cr, Fe and Co too low in energy beside many of their compounds, so one that has been made can seem unstable, most of all where that element is among its competing phases. In our tests, the formation energies of CoSb, Co₂P, Zr₂Co, HfCo₂, FeGe, FeSi and Cr₃Si lay about 0.1 to 0.2 eV per atom above measured ones, but those of Pt's alloys with Cr or Fe (CrPt₃, FePt, FePt₃ and Fe₃Pt) lay about as far below.", "r²SCAN can give a metal moments that are too large, or that the real one lacks, and can choose the wrong order."], "structure": {"cell": {"a": 4.877, "b": 9.182, "c": 10.817}, "sites": [["Zr", "8i", 0, 0, 0.3502], ["Fe", "4a", 0, 0, 0], ["Fe", "8e", 0.25, 0.25, 0], ["Fe", "8f", 0.25, 0.25, 0.25], ["B", "16m", 0, 0.1406, 0.1416]], "relaxed_in": "r²SCAN", "before_relaxation": {"source": "a calculated one from the Alexandria database", "space_group": "Fmmm", "cell": {"a": 4.883, "b": 8.946, "c": 10.912}, "sites": [["Zr", "8i", 0, 0, 0.3558], ["Fe", "4a", 0, 0, 0], ["Fe", "8e", 0.25, 0.25, 0], ["Fe", "8f", 0.25, 0.25, 0.25], ["B", "16m", 0, 0.1433, 0.1384]]}}, "values": {"formation_energy_eV_per_atom": -0.331, "energy_above_hull_meV_per_atom": 248, "cohesive_energy_eV_per_atom": 5.74, "band_gap_eV": 0.0, "states_at_fermi_level_per_eV_per_atom": 0.44, "unenhanced_sommerfeld_coefficient_mJ_per_K2_per_mol_of_atoms": 1.04, "density_g_per_cm3": 6.92, "volume_Å3_per_atom": 11.01, "magnetic_order": "ferrimagnetic", "kind_of_order_is_decided_in_this_method": true, "net_moment_μB_per_formula_unit": 4.19, "dimensions_of_bonding": 3, "is_polar": false, "nearest_neighbours_Å": {"Fe–B": 1.97, "Zr–B": 2.6}, "neighbours": {"Zr": "6 B (2 at 2.60 and 4 at 2.76 Å), 10 Fe (4 at 2.82, 2 at 2.93 and 4 at 3.06 Å) and 3 Zr (1 at 3.24 and 2 at 3.26 Å) [2 more B at 3.30 Å]", "Fe1": "4 B at 2.00 Å, 4 Fe at 2.60 Å and 4 Zr at 2.93 Å", "Fe2": "4 B at 2.20 Å, 6 Fe (2 at 2.44, 2 at 2.60 and 2 at 2.70 Å) and 4 Zr at 3.06 Å", "Fe3": "4 B at 1.97 Å, 4 Fe (2 at 2.44 and 2 at 2.70 Å) and 4 Zr at 2.82 Å [FeB₄ tetrahedron, angles 103 to 119°]", "B": "5 Fe (2 at 1.97, 1 at 2.00 and 2 at 2.20 Å) and 3 Zr (1 at 2.60 and 2 at 2.76 Å)"}, "lowest_mixture_of_other_formulas": [{"formula": "ZrB2", "space_group": "P6/mmm", "share_of_atoms": 0.545, "formation_energy_eV_per_atom": -1.063, "structure_is_from": "the Materials Project"}, {"formula": "Fe", "share_of_atoms": 0.455}], "energy_above_that_mixture_meV_per_atom": 248}, "run_times": {"relaxation_and_ground_state": ["The learned potential PET-OMat, first guess at the structure, which DFT may not use (11 atoms): 12 s on 4 vCPUs (AMD EPYC).", "r²SCAN single point (11 atoms, 96 k-points, spin-polarised): 93 s on 4 vCPUs (AMD EPYC).", "r²SCAN relaxation, 4 runs (spin-polarised): from 13 s (11 atoms, 320 k-points, 2 steps) to 48 s (22 atoms, 180 k-points, 10 steps) on 16 vCPUs, summing to 1.8 min.", "r²SCAN single point, 5 runs (11 atoms, light settings): from 8 s (8×8×8 k-mesh) to 27 s (320 k-points, spin-polarised) on 4 vCPUs (AMD EPYC), summing to 1.7 min.", "r²SCAN single point, 21 runs (spin-polarised): from 7 s to 55 s (both of those: 11 atoms, 8×8×8 k-mesh, light settings) on 16 vCPUs, summing to 7.7 min.", "r²SCAN single point with band energies (11 atoms, 720 k-points, bands at 298 k-points, spin-polarised): 37 s on 16 vCPUs (Intel Xeon).", "Together these used 2.9 vCPU-hours."]}}